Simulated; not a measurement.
{"formula": "ScOF", "space_group": "P2_1/c", "property": "orbital make-up of the electronic states", "method": {"name": "r²SCAN, with Löwdin's projections of the states", "program": "our DFT code", "known_error": "In our tests on 61 crystals, our DFT code and VASP agreed within 0.05 eV on a centre and 1 point on a share nine times in ten, but another choice of orbitals often changes a share by 10 to 60% of itself, and typically moves a centre by 0.1 eV, or by 0.3 for an early metal's d and 0.7 for a metal's p."}, "notes": ["Our DFT code projects the states on free atoms' orbitals, made orthogonal by Löwdin's method, and our own script averages over energy, so counts and shares are approximate.", "A shell's centre is the mean energy of the middle 80% of its filled states, over all its element's atoms, and its marks are the means around their 10% and 90% points. Its count includes its share of the bonds, so a formally empty shell has one too.", "What a shell has below the lowest energy that is counted, as in the 2s bands of N, O and F, is left out, so its count can be short.", "Energies are from the valence-band top, and states are counted down to −12 eV. A shell may have gaps between its marks, so its centre is a mean and needn't be a level. Weight in a distant band can pull a mark far out, and the centre too.", "The shares of the highest filled and the lowest empty state are means over any states that are degenerate with them. Those within 0.3 eV can differ, since a flatter band nearby can outweigh that state.", "The rest of the states lies in shells that aren't named, such as most elements' outer s, or in no orbital, as between the atoms. Most metals' empty p shells aren't projected on, so their neighbours' counts and shares take in part of that weight.", "The d shell of Sc is wide enough to take in part of the neighbours' states, so its weight in the filled states can be too high.", "The remaining notes are on the crystal's structure and ground state.", "The gap in r²SCAN is typically 20 to 30% too narrow, by our tests."], "caution": "The crystal's structure or ground state is in some doubt; see the notes after the results.", "structure": {"cell": {"a": 5.167, "b": 5.146, "c": 5.237, "beta": 99.78}, "sites": [["Sc", "4e", 0.1919, 0.0274, 0.2876], ["O", "4e", 0.0441, 0.7462, 0.5124], ["F", "4e", 0.4424, 0.1725, 0.6597]], "relaxed_in": "r²SCAN", "starting_structure": "a calculated one from the Materials Project"}, "values": {"filled_shells": {"Sc 3d": {"electrons_per_atom": 1.1, "centre_eV": -2.67, "lower_mark_eV": -4.6, "upper_mark_eV": -0.8}, "O 2p": {"electrons_per_atom": 5.0, "centre_eV": -1.64, "lower_mark_eV": -3.3, "upper_mark_eV": -0.3}, "F 2p": {"electrons_per_atom": 5.6, "centre_eV": -3.74, "lower_mark_eV": -4.8, "upper_mark_eV": -2.3}}, "shares_within_0.3_eV_of_the_valence_band_top_percent": {"O 2p": 89, "Sc 3d": 7, "F 2p": 2, "the rest": 2}, "shares_within_0.3_eV_of_the_conduction_band_bottom_percent": {"Sc 3d": 92, "O 2p": 5, "F 2p": 2, "the rest": 2}, "shares_of_the_highest_filled_state_percent": {"O 2p": 91, "Sc 3d": 7, "the rest": 1}, "shares_of_the_lowest_empty_state_percent": {"Sc 3d": 92, "O 2p": 6, "the rest": 2}}, "ground_state": {"method": "r²SCAN", "program": "our DFT code", "energy_above_hull_meV_per_atom": 0, "magnetic_order": "none"}, "notes_on_the_results": {"notes": ["The remaining notes are on the crystal's structure and ground state.", "Learned potentials relaxed some other structures of this formula and put them higher, and DFT didn't calculate them, so one may still be lower."]}, "run_times": {"this_property": ["Our DFT code, r²SCAN single point with density of states (12 atoms, 5×5×5 k-mesh, 11×11×11 k-mesh for the density of states): 11 s on 16 vCPUs (AMD EPYC)."]}}